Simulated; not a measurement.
{"formula": "SmTiO3Cl", "space_group": "C2/m", "property": "infrared spectrum", "method": {"name": "r²SCAN, from the harmonic vibrations at Γ and the Born charges", "program": "our DFT code", "known_error": "In our tests of r²SCAN on 200 measured infrared and Raman lines of 41 crystals, half of the frequencies were within 1.6% and nine in ten within 7%, soft ones worst, but no intensity was compared with a measurement; none of those tests used our PAW files with 4f in the core."}, "notes": ["By symmetry, the optical modes are 12Ag + 6Bg, seen in Raman spectra alone; and 5Au + 10Bu, seen in infrared spectra alone.", "Only a few kinds of bond are examined in naming a mode's motion, so it may also stretch others.", "The lines are at their harmonic, transverse frequencies. Stability away from Γ wasn't calculated. Intensities are areas, averaged over directions and for a mole of the formula as it's written. A relative one has the largest as 100, and is null where symmetry forbids the line. Brackets give the direction of the field that is absorbed. Only the main shares of the kinetic energy are given.", "The remaining notes are on the crystal's structure and ground state.", "Sm is calculated as trivalent, with its 4f electrons held in the core, so their moment and levels are left out. Its PAW file is pslibrary's, regenerated with an added f projector that was set by agreement with VASP.", "Sm's empty 4f level may really lie below the conduction band, and narrow the gap.", "The gap in r²SCAN is usually too narrow, unless a real 4f level lies inside it."], "caution": "Some of these results are doubtful; see the notes after them.", "structure": {"cell": {"a": 9.767, "b": 3.945, "c": 10.098, "beta": 106.68}, "sites": [["Sm", "4i", 0.22, 0, 0.2055], ["Ti", "4i", 0.3794, 0, 0.5659], ["O", "4i", 0.1682, 0, 0.4385], ["O", "4i", 0.3519, 0, 0.7408], ["O", "4i", 0.4235, 0, 0.3793], ["Cl", "4i", 0.1124, 0, 0.9033]], "relaxed_in": "r²SCAN", "starting_structure": "a measured one from the Crystallography Open Database"}, "values": {"infrared_active_lines": 15, "strongest_line_cm-1": 227, "its_intensity_km_per_mol": 1016, "total_intensity_km_per_mol": 6781, "highest_polar_longitudinal_frequency_cm-1": 807, "lines": [{"frequency_cm-1": 48, "symmetry": "Bg", "relative_intensity": null, "raman_active": true, "kinetic_energy": "Ti 92%", "motion": "stretches Ti–O"}, {"frequency_cm-1": 74, "symmetry": "Au (∥ b)", "relative_intensity": 60, "raman_active": false, "kinetic_energy": "Ti 79%", "motion": "stretches Ti–O"}, {"frequency_cm-1": 85, "symmetry": "Bg", "relative_intensity": null, "raman_active": true, "kinetic_energy": "Sm 84%"}, {"frequency_cm-1": 89, "symmetry": "Ag", "relative_intensity": null, "raman_active": true, "kinetic_energy": "Sm 88%"}, {"frequency_cm-1": 129, "symmetry": "Au (∥ b)", "relative_intensity": 2, "raman_active": false, "kinetic_energy": "Cl 83%, Sm 15%"}, {"frequency_cm-1": 133, "symmetry": "Bu (⊥ b)", "relative_intensity": 13, "raman_active": false, "kinetic_energy": "Cl 52%, O 20%, Ti 16%"}, {"frequency_cm-1": 143, "symmetry": "Bg", "relative_intensity": null, "raman_active": true, "kinetic_energy": "Cl 89%"}, {"frequency_cm-1": 153, "symmetry": "Ag", "relative_intensity": null, "raman_active": true, "kinetic_energy": "Sm 93%"}, {"frequency_cm-1": 172, "symmetry": "Bu (⊥ b)", "relative_intensity": 4, "raman_active": false, "kinetic_energy": "Cl 54%, Ti 20%"}, {"frequency_cm-1": 181, "symmetry": "Bu (⊥ b)", "relative_intensity": 23, "raman_active": false, "kinetic_energy": "Cl 61%, Sm 31%"}, {"frequency_cm-1": 184, "symmetry": "Bg", "relative_intensity": null, "raman_active": true, "kinetic_energy": "O 91%"}, {"frequency_cm-1": 194, "symmetry": "Ag", "relative_intensity": null, "raman_active": true, "kinetic_energy": "Cl 66%, O 19%"}, {"frequency_cm-1": 197, "symmetry": "Bu (⊥ b)", "relative_intensity": 17, "raman_active": false, "kinetic_energy": "O 41%, Sm 29%, Ti 27%"}, {"frequency_cm-1": 198, "symmetry": "Ag", "relative_intensity": null, "raman_active": true, "kinetic_energy": "Cl 70%, O 16%"}, {"frequency_cm-1": 227, "symmetry": "Ag", "relative_intensity": null, "raman_active": true, "kinetic_energy": "Cl 51%, Ti 27%"}, {"frequency_cm-1": 227, "symmetry": "Au (∥ b)", "relative_intensity": 100, "raman_active": false, "kinetic_energy": "O 87%"}, {"frequency_cm-1": 295, "symmetry": "Ag", "relative_intensity": null, "raman_active": true, "kinetic_energy": "O 79%"}, {"frequency_cm-1": 301, "symmetry": "Bu (⊥ b)", "relative_intensity": 18, "raman_active": false, "kinetic_energy": "O 78%"}, {"frequency_cm-1": 318, "symmetry": "Ag", "relative_intensity": null, "raman_active": true, "kinetic_energy": "O 59%, Ti 40%"}, {"frequency_cm-1": 321, "symmetry": "Bu (⊥ b)", "relative_intensity": 76, "raman_active": false, "kinetic_energy": "O 70%, Ti 28%", "motion": "stretches Ti–O"}, {"frequency_cm-1": 324, "symmetry": "Au (∥ b)", "relative_intensity": 79, "raman_active": false, "kinetic_energy": "O 94%", "motion": "stretches Ti–O"}, {"frequency_cm-1": 399, "symmetry": "Ag", "relative_intensity": null, "raman_active": true, "kinetic_energy": "O 63%, Ti 36%", "motion": "stretches Ti–O"}, {"frequency_cm-1": 406, "symmetry": "Bu (⊥ b)", "relative_intensity": 15, "raman_active": false, "kinetic_energy": "O 90%"}, {"frequency_cm-1": 461, "symmetry": "Bg", "relative_intensity": null, "raman_active": true, "kinetic_energy": "O 95%", "motion": "stretches Ti–O"}, {"frequency_cm-1": 466, "symmetry": "Ag", "relative_intensity": null, "raman_active": true, "kinetic_energy": "O 74%, Ti 25%"}, {"frequency_cm-1": 473, "symmetry": "Ag", "relative_intensity": null, "raman_active": true, "kinetic_energy": "O 94%", "motion": "stretches Ti–O"}, {"frequency_cm-1": 554, "symmetry": "Bu (⊥ b)", "relative_intensity": 86, "raman_active": false, "kinetic_energy": "O 91%", "motion": "stretches Ti–O"}, {"frequency_cm-1": 557, "symmetry": "Au (∥ b)", "relative_intensity": 21, "raman_active": false, "kinetic_energy": "O 97%"}, {"frequency_cm-1": 576, "symmetry": "Bu (⊥ b)", "relative_intensity": 86, "raman_active": false, "kinetic_energy": "O 67%, Ti 31%", "motion": "stretches Ti–O"}, {"frequency_cm-1": 588, "symmetry": "Bg", "relative_intensity": null, "raman_active": true, "kinetic_energy": "O 98%", "motion": "stretches Ti–O"}, {"frequency_cm-1": 626, "symmetry": "Ag", "relative_intensity": null, "raman_active": true, "kinetic_energy": "O 80%, Ti 19%", "motion": "stretches Ti–O"}, {"frequency_cm-1": 720, "symmetry": "Bu (⊥ b)", "relative_intensity": 67, "raman_active": false, "kinetic_energy": "O 89%", "motion": "stretches Ti–O"}, {"frequency_cm-1": 761, "symmetry": "Ag", "relative_intensity": null, "raman_active": true, "kinetic_energy": "O 94%", "motion": "stretches Ti–O"}]}, "ground_state": {"method": "r²SCAN", "program": "our DFT code", "energy_above_hull_meV_per_atom": 0, "magnetic_order_without_4f_moments": "none"}, "notes_on_the_results": {"notes": ["The second strongest line, at 554 cm⁻¹, is 86% as strong as the strongest, so a small error could make them change places.", "The Born charges, as means over directions and each element's atoms, are 4.09 for Sm, 5.14 for Ti, −2.62 for O and −1.36 for Cl. A line's dipole needn't follow from the mean Born charges, since their principal values run from 3.80 to 6.16 for Ti, from −4.41 to −1.03 for O and from −1.62 to −1.10 for Cl."]}, "run_times": {"this_property": ["Our DFT code, r²SCAN DFPT Γ-point phonons, permittivity and Born charges with their ground state (12 atoms, 48 k-points, 192-point k-mesh for the field's response in a reduced basis, 320-point k-mesh for the sum of the electric susceptibility): 5.6 min on 16 vCPUs (AMD EPYC)."]}}